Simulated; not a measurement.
{"formula": "AgBiCr4O14", "space_group": "I4", "property": "vacancy", "of": {"defect": "Bi vacancy", "charge": 0}, "method": {"name": "r²SCAN supercell, relaxed in a fixed cell", "program": "dft", "known_error": "In 25 pure metals the vacancy's energy was 0.3 eV from the measured one on average and up to 1.1 eV off, and five vacancies other than O's in compounds with a gap were 0.2 to 1.1 eV too low; no alloy or metallic compound was checked, and of magnetic compounds only two oxides, whose O vacancies were 0.3 and 0.9 eV too high."}, "notes": ["Only the neutral defect was calculated, though in a crystal with a gap a charged one may cost less.", "The values leave out spin–orbit coupling.", "The remaining notes are on the crystal's structure and ground state.", "With spin–orbit coupling a gap in r²SCAN is usually too narrow, so it needn't be nearer the real one than the gap without."], "values": {"formation_energy_with_its_atom_put_in_its_element_eV": null, "element_as": null, "change_of_net_moment_muB": null}, "structure": {"cell": {"a": 8.537, "c": 8.056}, "sites": [["Ag", "2a", 0, 0, -0.0075], ["Bi", "2a", 0, 0, 0.4107], ["Cr", "8c", 0.1205, 0.3379, 0.7104], ["O", "4b", 0, 0.5, 0.1861], ["O", "8c", 0.0724, 0.246, 0.8743], ["O", "8c", 0.0991, 0.2256, 0.5491], ["O", "8c", 0.1031, 0.8015, 0.2227]], "relaxed_in": "r²SCAN", "starting_structure": "a measured one from the Crystallography Open Database"}, "ground_state": {"method": "r²SCAN", "program": "dft", "energy_above_hull_meV_per_atom": 0, "magnetic_order": "none"}, "notes_on_the_results": {"notes": ["Its energy isn't settled. Of the 37 atoms over 5.1 Å away, it moves 2 by more than the 0.5 Å that is allowed. The largest such move is Ag's 0.74 Å, so the supercell may be too small for it, or the crystal unstable. It changes the moments of atoms over 5.1 Å away by up to 0.4 μB, so either its own holes or electrons have settled far from it, or the whole supercell has turned magnetic. In a supercell of 80 atoms that repeats every 11.7 Å, the calculation gave 6.41 eV for the vacancy, against rhombohedral Bi (space group R-3m). The cell's net moment changed by 1.00 μB. A lone vacancy's energy in this crystal may be very different, so nothing here counts as a value. A learned potential (PET-OMat) gave DFT its first guess. Six further starting structures for DFT had a new bond between two of the vacancy's anions, or one anion moved into the empty site. Those gave no clearly lower form.", "The remaining notes are on the crystal's structure and ground state.", "Without spin–orbit coupling, a wide gap in r²SCAN of an oxide of Bi is typically within about 10% of the measured edge of absorption."]}, "run_times": {"this_property": ["The learned potential PET-OMat, relaxations of a supercell with a vacancy (79 atoms, 1 defect position): 5.2 min on 16 vCPUs (AMD EPYC).", "r²SCAN relaxation in a fixed cell, 17 runs (2×2×2 k-mesh): from 50 s (79 atoms, spin-polarised, 5 steps) to 4.7 min (79 atoms, spin-polarised, 16 steps) on 16 vCPUs (AMD EPYC), summing to 33 min.", "r²SCAN single point, 19 runs (79 atoms, spin-polarised): from 23 s to 59 s (both of those: 2×2×2 k-mesh) on 16 vCPUs (AMD EPYC), summing to 14 min.", "r²SCAN single point, 2 runs (20 atoms): 11 s (32 k-points) and 14 s (4×4×4 k-mesh) on 4 vCPUs (AMD EPYC).", "Together these used 14 vCPU-hours.", "Its runs, timed or not, include those on the perfect crystal, but not any shared ones behind its element's energy."]}}